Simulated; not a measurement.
{"formula": "LaAgW2O8", "space_group": "C2/m", "property": "surface energy and band edges", "of": {"face": "(0 1 0)", "termination": "La, with 2 O at 0.48 Å and W at 1.57 Å beneath it as cut"}, "method": {"name": "r²SCAN on a slab, with HSE06 for the band edges that are marked so", "program": "dft", "known_error": "In our tests on ten faces, ionisation energies were on average 0.4 eV off in HSE06 and 0.8 in r²SCAN, and up to 1.1 and 1.7 too low (MgO), and seven faces' affinities 0.3 and 0.4 eV off on average, and up to 0.9 and 1.2; the surface energy is untested."}, "notes": ["The band edges are the crystal's own, and leave out the face's states in the gap.", "The cut isn't flat, but goes round some atoms.", "The slab is bare and stoichiometric. A learned potential (PET-OMat) chose its cut and starting positions, from which r²SCAN relaxed it, with its middle held. A reconstruction may have been missed.", "The values leave out spin–orbit coupling.", "The remaining notes are on the crystal's structure and ground state.", "r²SCAN puts Cu's and Ag's filled d levels too high, so such a compound's gap is typically 0.8 to 1.5 eV too narrow, and can close."], "caution": "Some of these results are doubtful; see the notes after them.", "structure": {"cell": {"a": 10.297, "b": 11.145, "c": 7.402, "beta": 128.67}, "sites": [["Ag", "4i", 0.197, 0, 0.5143], ["La", "4g", 0, 0.1983, 0], ["W", "4h", 0, 0.3389, 0.5], ["W", "4i", 0.2892, 0, 0.0262], ["O", "4i", 0.0609, 0, 0.8595], ["O", "4i", 0.4817, 0, 0.6635], ["O", "8j", 0.0516, 0.2416, 0.3652], ["O", "8j", 0.1799, 0.3765, 0.095], ["O", "8j", 0.2204, 0.3799, 0.756]], "relaxed_in": "r²SCAN", "starting_structure": "a guess, made by putting other elements into another crystal's structure, and relaxing or resizing it with learned potentials", "slab": {"atoms": 72, "thickness_A": 16.7, "surface_cell": {"a": 7.4, "b": 8.1, "gamma": 96.9}}}, "values": {"surface_energy_J_per_m2": 0.83, "ionisation_energy_eV": 4.93, "electron_affinity_eV": 1.68, "ionisation_energy_hse06_eV": 5.74, "electron_affinity_hse06_eV": 1.27, "gap_at_face_eV": 2.95, "filled_surface_states_above_valence_top_eV": 0.3, "tensile_surface_stress_averaged_over_directions_N_per_m": -0.1, "outer_atoms_move_out_from_slab_middle_A": {"La": -0.57}}, "ground_state": {"method": "r²SCAN", "program": "dft", "energy_above_hull_meV_per_atom": 0, "magnetic_order": "none"}, "notes_on_the_results": {"notes": ["The surface stress isn't converged with thickness: a thinner slab gives 0.2 N/m.", "The cut breaks 13.4 La–O (2.41 to 2.68 Å) bonds per nm², besides 6.7 Ag–O (2.94 Å) contacts, for the two new faces together."]}, "run_times": {"this_property": ["The learned potential PET-OMat, first guess at the structure, which DFT may not use (24 atoms): 11 s on 4 vCPUs (AMD EPYC).", "The learned potential PET-OMat, screening and relaxations of candidate slabs, 4 runs: from 2.5 min (at most 128 atoms, 1 face) to 18 min (at most 128 atoms, 14 faces) on 16 vCPUs, summing to 30 min.", "r²SCAN relaxation in a fixed cell, 8 runs (cell with vacuum): from 17 s (48 atoms, 6 k-points, 7 steps) to 87 s (72 atoms, 9 k-points, 8 steps) on 16 vCPUs, summing to 6.6 min.", "r²SCAN single point, 11 runs (cell with vacuum): from 5 s (48 atoms, 4 k-points) to 49 s (72 atoms, 9 k-points) on 16 vCPUs, summing to 3.0 min.", "r²SCAN single point, 4 runs: from 16 s (24 atoms, 36 k-points) to 31 s (48 atoms, 4 k-points, cell with vacuum) on 4 vCPUs (Intel Xeon), summing to 1.7 min.", "r²SCAN single point with band energies, 4 runs (72 atoms, 9 k-points, bands at 20 k-points, cell with vacuum): 36 to 96 s each on 16 vCPUs, summing to 4.0 min.", "r²SCAN single point with band energies, 2 runs (24 atoms, bands at 1 k-point): 11 s (16 k-points) and 12 s (3×3×3 k-mesh) on 4 vCPUs (Intel Xeon).", "HSE06 single point with band energies (24 atoms, 16 k-points, bands at 1 k-point): 11 s on 16 vCPUs (AMD EPYC).", "HSE06 single point, 4 runs (48 atoms, 4 k-points, cell with vacuum): 29 s to 2.0 min each on 16 vCPUs, summing to 3.7 min.", "Together these used 13 vCPU-hours.", "These runs were for 4 cuts of its faces together."]}}